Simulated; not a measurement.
{"formula": "YGa2", "space_group": "P6/mmm", "property": "phonon spectrum", "method": {"name": "harmonic phonons by finite displacements in r²SCAN", "program": "The DFT code for the forces and phonopy 4.13 for the interpolation, with our own scripts for the force constants and sums", "known_error": "In our tests on crystals that r²SCAN makes metals without moments, the entropy at 298 K was typically 2% from the measured one and at worst 13% too low (13 crystals), the highest optical frequency at Γ, without any longitudinal shift, typically 4% and at worst 14% (14), and the zone's boundary wasn't tested."}, "notes": ["The force constants are from frozen waves at 12 distinct wavevectors, on a superlattice that is at least 16 Å across.", "The electrons are smeared by 0.15 eV, which weakens any anomaly that comes from the Fermi surface.", "The sums over the modes are given whether or not the crystal survives to each temperature, and leave out anharmonicity, thermal expansion and the electrons' part.", "The k-points can move a metal's low modes far: in our tests a denser mesh raised one by half in one metal, and made a large imaginary one real in another.", "An instability that the Fermi surface causes between the calculated wavevectors could be missed, as could a weak one to a uniform strain.", "The Debye temperature is that of a Debye spectrum with the same mean frequency, and can lie far from the usual one, which rests on the sound waves.", "The dispersion's lines are in the reciprocal axes of the conventional cell, and run from Γ up to the wave that doubles the primitive cell. A point with * is interpolated, which is least sure for the lowest branches, and can make a real mode imaginary."], "caution": "The crystal's structure or ground state is in some doubt; see the notes after the results.", "structure": {"cell": {"a": 4.176, "c": 4.135}, "sites": [["Y", "1a", 0, 0, 0], ["Ga", "2d", "1/3", "2/3", 0.5]], "relaxed_in": "r²SCAN", "starting_structure": "a measured one from the Crystallography Open Database"}, "values": {"has_imaginary_modes": false, "highest_frequency_cm-1": 282, "optical_frequencies_at_gamma_cm-1": [44, 149, 151, 151, 275, 275], "frequencies_at_zone_boundary_cm-1": {"A": [53, 93, 93, 119, 129, 129, 170, 278, 278], "M": [77, 92, 95, 111, 123, 140, 199, 237, 277], "L": [80, 82, 98, 124, 132, 138, 192, 247, 270]}, "dispersion_cm-1": {"(ζ, 0, 0)": {"ζ = 0": [0, 0, 0, 44, 149, 151, 151, 275, 275], "ζ = 1/8*": [36, 36, 49, 63, 147, 147, 147, 273, 276], "ζ = 1/4": [60, 65, 66, 111, 139, 142, 147, 266, 276], "ζ = 3/8*": [72, 85, 87, 115, 129, 140, 178, 250, 276], "ζ = 1/2": [77, 92, 95, 111, 123, 140, 199, 237, 277]}, "(ζ, ζ, 0)": {"ζ = 0": [0, 0, 0, 44, 149, 151, 151, 275, 275], "ζ = 1/6*": [64, 72, 78, 118, 136, 141, 149, 261, 276], "ζ = 1/4": [80, 90, 104, 118, 126, 140, 182, 237, 277], "ζ = 1/3*": [91, 91, 117, 117, 118, 139, 209, 209, 278], "ζ = 1/2": [77, 92, 95, 111, 123, 140, 199, 237, 277]}, "(0, 0, ζ)": {"ζ = 0": [0, 0, 0, 44, 149, 151, 151, 275, 275], "ζ = 1/8*": [31, 31, 40, 43, 149, 149, 154, 276, 276], "ζ = 1/4": [38, 60, 60, 82, 143, 143, 163, 276, 276], "ζ = 3/8*": [47, 83, 83, 109, 135, 135, 168, 278, 278], "ζ = 1/2": [53, 93, 93, 119, 129, 129, 170, 278, 278]}}, "density_of_states": {"bin_width_cm-1": 20, "percent_of_modes": [0, 0, 4, 10, 15, 9, 21, 9, 4, 5, 1, 3, 5, 14, 0]}, "mean_frequency_cm-1": 148, "mean_frequency_by_element_cm-1": {"Y": 126, "Ga": 159}, "debye_temperature_of_the_mean_frequency_K": 284, "widest_gap_cm-1": 0, "zero_point_energy_meV_per_atom": 27.5, "vibrational_free_energy_meV_per_atom": {"50 K": 27, "100 K": 22, "200 K": 0, "298 K": -33, "600 K": -177, "1000 K": -428}, "vibrational_entropy_J_per_K_mol_atoms": {"50 K": 4.4, "100 K": 13.6, "200 K": 27.5, "298 K": 36.8, "600 K": 53.7, "1000 K": 66.4}, "isochoric_heat_capacity_J_per_K_mol_atoms": {"50 K": 9.0, "100 K": 17.2, "200 K": 22.4, "298 K": 23.7, "600 K": 24.6, "1000 K": 24.8}, "isochoric_specific_heat_at_298_K_J_per_g_K": 0.312, "mean_on_site_force_constant_N_per_m": {"Y": 88, "Ga": 131}, "rms_displacement_along_one_axis_at_298_K_Å": {"Y": 0.081, "Ga": 0.1}, "rms_displacement_along_one_axis_at_0_K_Å": {"Y": 0.04, "Ga": 0.045}, "rms_displacement_by_axis_at_298_K_Å": {"Y": {"c": 0.075, "perpendicular to c": 0.084}, "Ga": {"c": 0.138, "perpendicular to c": 0.074}}}, "ground_state": {"method": "r²SCAN", "program": "dft", "energy_above_hull_meV_per_atom": 0, "magnetic_order": "none"}, "notes_on_the_results": {"notes": ["The zone's boundary is listed only where a wave doubles the cell. The softest mode there has 100% of its kinetic energy on Ga, and moves the atoms mostly along c. Ga moves furthest.", "The spectrum has no gap wider than 6 cm⁻¹.", "The remaining notes are on the crystal's structure and ground state.", "Learned potentials relaxed some other structures of this formula and put them higher, and DFT didn't calculate them, so one may still be lower."]}, "run_times": {"this_property": ["r²SCAN single point, 27 runs: from 13 s (3 atoms, 3,072 k-points) to 13 min (12 atoms, 768 k-points) on 4 vCPUs, summing to 95 min.", "phonopy, phonon spectrum and thermal properties from given force constants (3 atoms): 1 s on 4 vCPUs (Intel Xeon).", "phonopy, phonon density of states from given force constants (3 atoms): 2 s on 4 vCPUs (Intel Xeon).", "phonopy, phonon dispersion from given force constants (3 atoms): 1 s on 4 vCPUs (Intel Xeon).", "Together these used 6.3 vCPU-hours."]}}